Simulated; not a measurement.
{"material": "amorphous Sb₂₃Ag₂₀S₅₀Se₇", "nominal_atomic_percent": {"Ag": 20.0, "S": 50.0, "Sb": 23.0, "Se": 7.0}, "how_its_cells_were_made": "The learned potential PET-MAD-S 1.6 cooled 6 melts of about 100 atoms (starting temperature 1300 to 1500 K) at 15 to 16 K/ps, under 1 GPa and with its pressure corrected to DFT's, to 45% of their starting temperature, and then to 300 K in a few ps. VASP, in r²SCAN+rVV10 without spin, then relaxed each glass's atoms and volume at 0 K. The melts were cooled under a load, which was chosen to bring six trial glasses near their measured densities. So fast a quench leaves more disorder than a real glass has, and the composition may really crystallise or unmix.", "cell": "Number 3 of 6. One cell's values scatter about the glass's.", "atoms_in_the_cell": {"Ag": 20, "S": 49, "Sb": 22, "Se": 7}, "structure": {"method": "A learned potential's quench, last relaxed in r²SCAN+rVV10 by our DFT code.", "cubic_cell_side_angstrom": 13.321, "positions_angstrom": {"Ag": [[10.13, 4.26, 2.59], [4.22, 2.86, 7.44], [0.56, 10.35, 11.74], [3.1, 4.77, 3.95], [12.05, 8.52, 13.06], [1.94, 10.26, 6.91], [3.5, 1.98, 3.53], [10.89, 5.21, 12.08], [8.75, 5.9, 4.22], [4.59, 5.71, 11.57], [6.73, 0.14, 8.69], [12.62, 1.75, 12.28], [8.26, 3.16, 6.21], [1.46, 3.43, 10.55], [0.31, 4.4, 4.71], [3.41, 1.93, 13.16], [9.02, 8.29, 1.37], [13.09, 13.01, 9.65], [8.21, 6.54, 9.58], [5.0, 9.19, 10.48]], "S": [[5.77, 0.69, 11.02], [4.2, 5.66, 1.99], [11.94, 2.22, 5.28], [5.27, 10.41, 7.28], [7.64, 13.31, 3.76], [8.69, 3.8, 11.87], [5.44, 11.24, 9.18], [5.03, 1.83, 1.67], [1.45, 0.06, 3.56], [1.8, 6.05, 9.09], [8.31, 9.12, 9.06], [3.17, 12.7, 6.57], [8.99, 4.47, 8.31], [6.76, 8.48, 12.38], [12.58, 8.63, 7.18], [0.11, 4.97, 2.25], [6.5, 11.49, 6.09], [4.52, 11.03, 2.96], [4.5, 9.45, 4.27], [3.94, 3.41, 9.78], [10.15, 6.15, 1.05], [9.22, 12.82, 8.5], [10.8, 10.18, 0.93], [13.18, 6.51, 12.33], [2.12, 0.37, 11.68], [3.18, 7.92, 11.7], [3.82, 6.53, 5.82], [12.28, 3.56, 10.67], [5.34, 2.68, 11.12], [11.23, 6.96, 9.8], [1.46, 10.15, 0.71], [10.86, 7.06, 4.42], [12.77, 5.06, 7.06], [8.97, 2.24, 13.25], [9.56, 10.57, 6.0], [6.29, 1.67, 6.75], [4.5, 11.24, 12.71], [11.71, 11.35, 10.99], [2.56, 4.26, 12.63], [1.35, 9.74, 4.55], [10.08, 2.77, 4.52], [2.53, 3.03, 5.6], [11.12, 12.41, 3.31], [10.75, 2.62, 0.79], [7.93, 9.73, 3.1], [8.23, 11.52, 11.89], [13.12, 13.29, 0.53], [5.39, 6.84, 8.92], [7.33, 7.58, 5.79]], "Sb": [[12.61, 0.96, 2.73], [10.41, 10.51, 8.38], [5.37, 0.15, 5.01], [3.73, 9.16, 0.43], [8.96, 9.25, 11.48], [6.86, 11.72, 2.08], [10.28, 13.03, 5.58], [12.13, 9.9, 5.06], [6.3, 7.91, 3.51], [1.31, 0.8, 5.95], [11.74, 3.04, 8.15], [10.99, 6.74, 7.26], [6.04, 4.05, 1.49], [3.25, 7.68, 7.98], [12.27, 7.19, 2.43], [2.57, 12.47, 0.48], [10.41, 12.19, 12.93], [3.39, 12.97, 9.44], [1.94, 6.14, 0.7], [0.28, 7.69, 10.21], [8.11, 2.62, 9.69], [5.97, 5.7, 6.71]], "Se": [[10.24, 0.9, 9.92], [1.23, 7.56, 4.08], [12.56, 12.05, 6.68], [0.77, 1.89, 8.59], [1.72, 11.03, 9.39], [7.12, 6.27, 12.04], [6.82, 4.25, 3.98]]}}, "density": {"method": "The volume that VASP's r²SCAN+rVV10 gave after the learned potential's quench.", "known_error": "It was about 4% under the measured density in 32 chalcogenide glasses and films.", "g_per_cm3": 4.89}, "thermal_conductivity": {"method": "Calculated by the harmonic theory of Allen and Feldman, in r²SCAN+rVV10 without spin, by our plane-wave PAW DFT code. That relaxed the cell's atoms again at its volume, to 0.003 eV/Å, and found its force constants by perturbation theory, at 420 eV and Γ. They were interpolated to 4×4×4 wavevectors. The long-ranged forces of the Born charges are left out in this cell, where the filled and empty levels at that k-point, which may be a defect's, lie within 0.5 eV, and the levels there are smeared by 0.05 eV. A mode's diffusivity sums its couplings to the others by the heat flux, and we gave that sum's delta function a Gaussian's standard deviation of 0.44 meV, which is four spacings of the lower half of the modes. The modes have Bose–Einstein statistics, and the structure is frozen at every temperature. Anharmonicity, the long free paths of sound waves, any electrons' heat and a film's interfaces are left out.", "known_error": "It usually reads low, and it failed its check on changes. For about 35 chalcogenide glasses and films at room temperature, it gave a median of about 0.75 of the measured value, and 0.6 to 1.15 for eight in ten. Most bulk selenides read about 0.7, as did Ge₂Sb₂Te₅, the best-measured film, while one laboratory's films and two Te-rich glasses mostly read high. It followed the changes among bulk Ge–Ga–Se glasses, but among like tellurides it did worse than assuming none. Other temperatures are unchecked, and many such glasses soften or crystallise below 600 K.", "at_300_k_w_per_m_k": 0.219, "along_x_y_and_z_at_300_k_w_per_m_k": [0.193, 0.201, 0.261], "by_temperature_w_per_m_k": {"100 K": 0.185, "150 K": 0.203, "200 K": 0.212, "250 K": 0.216, "300 K": 0.219, "400 K": 0.221, "500 K": 0.223, "600 K": 0.223}}, "run_times": ["r²SCAN+rVV10 relaxation, perturbation theory and Allen–Feldman sums in our DFT code (98 atoms): 1,014 s on 16 vCPUs (AMD EPYC)."]}